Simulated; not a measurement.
{"formula": "Ag2CdGeTe3Se", "space_group": "Cm", "property": "self-trapping of a carrier as a small polaron", "of": {"carrier": "electron"}, "method": {"name": "r²SCAN+rVV10 supercell at one k-point, searched from several distortions in PBEsol, with the carrier's self-interaction avoided by taking its energy from an orbital of the distorted, neutral cell and its forces from a run with a twentieth of it, and corrected for the cell's size", "program": "VASP 6.6.1, with our DFT code for the permittivities, and pydefect 0.10.1 for the correction", "known_error": "In 34 cases in oxides and halides, of which only three were free holes, it agreed with measurement on whether a carrier traps itself."}, "notes": ["A starting distortion around a single atom was calculated for Ge and Ag, and for no other element.", "Only a few of the crystal's bonds and sites were distorted, so a trap elsewhere isn't ruled out.", "The values leave out spin–orbit coupling.", "The remaining notes are on the crystal's structure and ground state.", "The ground state's two gaps alone don't show whether spin–orbit coupling has inverted the bands.", "r²SCAN+rVV10 puts Cu's and Ag's filled d levels too high, so such a compound's gap is typically 0.6 to 1.1 eV too narrow, and can close.", "With spin–orbit coupling a gap in r²SCAN+rVV10 is usually too narrow, unless the bands are inverted, so it needn't be nearer the real one than the gap without."], "values": {"trapping_energy_eV": 0.0}, "structure": {"cell": {"a": 8.714, "b": 8.848, "c": 7.561, "beta": 124.39}, "sites": [["Ag", "4b", 0, 0.2339, 0], ["Cd", "2a", 0.5094, 0, 0.4776], ["Ge", "2a", 0.0196, 0, 0.4802], ["Te", "2a", 0.6554, 0, 0.2217], ["Te", "4b", 0.1229, 0.234, 0.7317], ["Se", "2a", 0.1312, 0, 0.2537]], "relaxed_in": "r²SCAN+rVV10", "starting_structure": "a calculated one from the Open Quantum Materials Database"}, "ground_state": {"method": "r²SCAN+rVV10", "program": "our DFT code", "energy_above_hull_meV_per_atom": 27, "magnetic_order": "none"}, "notes_on_the_results": {"notes": ["The supercell has 48 atoms, and its images lie 11.6 Å apart. In that cell, at one mean-value k-point, away from Γ, VASP relaxed two starting distortions with PBEsol, in which none bound the electron, and then the likeliest of them with r²SCAN+rVV10. In r²SCAN+rVV10, at that k-point, the undistorted cell's lowest empty orbital is 44% on Te, 25% on Ge, 12% on Ag, 12% on Se and 8% on Cd, counting only what lies within spheres about the atoms, which would miss much of it if it is s-like.", "No self-trapped electron was found. Held on and around one Ge (one with 1 Se and 3 Te neighbours), it costs 0.57 eV more than a free electron at the conduction-band bottom, and is on the verge of spreading out. So the trapping energy is given as 0. A large polaron, wider than the cell, isn't ruled out."]}, "run_times": {"this_property": ["Our DFT code, r²SCAN single point, 2 runs (8 atoms): 9 s (36 k-points) and 26 s (180 k-points) on 4 vCPUs (AMD EPYC).", "Our DFT code, r²SCAN single point with band energies (8 atoms, 100 k-points, bands at 147 k-points): 17 s on 16 vCPUs (AMD EPYC).", "Our DFT code, r²SCAN single point with band energies, 2 runs (8 atoms, 100 k-points): 19 s (bands at 13 k-points) and 22 s (bands at 30 k-points) on 4 vCPUs (AMD EPYC).", "Our DFT code, r²SCAN DFPT permittivity and Born charges with their ground state (8 atoms, 32 k-points): 3.3 min on 16 vCPUs (AMD EPYC).", "Our DFT code, r²SCAN DFPT Γ-point phonons with their ground state (8 atoms, 32 k-points): 12 min on 16 vCPUs (AMD EPYC).", "pydefect, finite-size charge corrections: 2 s on 4 vCPUs (Intel Xeon)."]}}